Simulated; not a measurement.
{"formula": "V5Pd4Pt", "space_group": "P4/mmm", "property": "Bader charges", "method": {"name": "r²SCAN, with Bader's analysis of the density", "program": "our DFT code", "known_error": "In our tests on over 100 crystals, our DFT code's and VASP's mean charges of an element differed by 0.01 e in the median, and by about 0.3 e at most, in perchlorates, where our DFT code's match a calculation with all the electrons."}, "notes": ["Sites are numbered by element in the order of the structure's list, and are given only where an element's atoms differ by 0.05 e or more.", "A Bader charge is not an oxidation state: in a salt it's usually smaller, and in an alloy it also counts how the atoms share the space.", "Our own script averages the atoms' charges, and gives any maximum of the density on a bond between two like atoms of a non-metal or metalloid to those atoms.", "Electrons between the atoms, as in an electride, count as an atom's unless the density has a maximum there.", "The values leave out spin–orbit coupling.", "The remaining notes are on the crystal's structure and ground state.", "r²SCAN can give a metal moments that are too large, or that the real one lacks, and can choose the wrong order."], "structure": {"cell": {"a": 2.714, "c": 19.331}, "sites": [["V", "1a", 0, 0, 0], ["V", "2g", 0, 0, 0.1998], ["V", "2g", 0, 0, 0.4001], ["Pd", "2h", 0.5, 0.5, 0.1], ["Pd", "2h", 0.5, 0.5, 0.3], ["Pt", "1d", 0.5, 0.5, 0.5]], "relaxed_in": "r²SCAN", "starting_structure": "a calculated one from the Alexandria database"}, "values": {"mean_charges_e": {"V": 0.99, "Pd": -0.95, "Pt": -1.13}, "charges_of_unlike_sites_e": {"V1": 0.95, "V2": 0.95, "V3": 1.04}, "mean_basin_volumes_Å3": {"V": 10.6, "Pd": 17.6, "Pt": 18.7}}, "ground_state": {"method": "r²SCAN", "program": "our DFT code", "energy_above_hull_meV_per_atom": 81, "magnetic_order": "antiferromagnetic"}, "run_times": {"this_property": ["Our DFT code, r²SCAN single point with Bader charges (20 atoms, 392 k-points, spin-polarised): 1.7 min on 16 vCPUs (Intel Xeon)."]}}